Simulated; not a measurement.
{"formula": "La2CdO2Se2", "space_group": "P4_2/nmc", "property": "orbital make-up of the electronic states", "method": {"name": "r²SCAN, with Löwdin's projections of the states", "program": "our DFT code", "known_error": "In our tests on 61 crystals, our DFT code and VASP agreed within 0.05 eV on a centre and 1 point on a share nine times in ten, but another choice of orbitals often changes a share by 10 to 60% of itself, and typically moves a centre by 0.1 eV, or by 0.3 for an early metal's d and 0.7 for a metal's p."}, "notes": ["Our DFT code projects the states on free atoms' orbitals, made orthogonal by Löwdin's method, and our own script averages over energy, so counts and shares are approximate.", "A shell's centre is the mean energy of the middle 80% of its filled states, over all its element's atoms, and its marks are the means around their 10% and 90% points. Its count includes its share of the bonds, so a formally empty shell has one too.", "What a shell has below the lowest energy that is counted, as in the 2s bands of N, O and F, is left out, so its count can be short.", "In our tests against measurement (in arXiv:1505.05245 and arXiv:2007.11150), r²SCAN put the d states of Zn and Cd 1.6 to 3.2 eV too high.", "Energies are from the valence-band top, and states are counted down to −12 eV, or −17 for Cd 4d. A shell may have gaps between its marks, so its centre is a mean and needn't be a level. Weight in a distant band can pull a mark far out, and the centre too.", "The shares of the highest filled and the lowest empty state are means over any states that are degenerate with them. Those within 0.3 eV can differ, since a flatter band nearby can outweigh that state.", "The d shell of La is wide enough to take in part of the neighbours' states, so its weight in the filled states can be too high.", "The f shell of La is empty in the free atom, so its count is mixed in from other states, and its weight in the filled states depends much on the projection.", "r²SCAN puts the empty f levels of La too low, so their share of the lowest empty states can be too high.", "These states are calculated without spin–orbit coupling, which would split Se 4p.", "The remaining notes are on the crystal's structure and ground state.", "The gap in r²SCAN is typically 20 to 30% too narrow, by our tests."], "caution": "Some of these results are doubtful; see the notes after them.", "structure": {"origin_choice": 2, "cell": {"a": 4.079, "c": 18.747}, "sites": [["La", "4d", 0.25, 0.25, 0.0654], ["Cd", "2a", 0.75, 0.25, 0.75], ["O", "4c", 0.75, 0.25, 0.5011], ["Se", "4d", 0.25, 0.25, 0.3422]], "relaxed_in": "r²SCAN", "starting_structure": "a calculated one from the Materials Project"}, "values": {"filled_shells": {"La 5d": {"electrons_per_atom": 1.3, "centre_eV": -2.95, "lower_mark_eV": -5.3, "upper_mark_eV": -1.4}, "La 4f": {"electrons_per_atom": 0.2, "centre_eV": -2.1, "lower_mark_eV": -3.3, "upper_mark_eV": -0.8}, "Cd 4d": {"electrons_per_atom": 10.0, "centre_eV": -7.95, "lower_mark_eV": -8.1, "upper_mark_eV": -7.8}, "O 2p": {"electrons_per_atom": 4.7, "centre_eV": -2.68, "lower_mark_eV": -3.4, "upper_mark_eV": -1.6}, "Se 4p": {"electrons_per_atom": 5.0, "centre_eV": -1.59, "lower_mark_eV": -3.7, "upper_mark_eV": -0.5}}, "shares_within_0.3_eV_of_the_valence_band_top_percent": {"Se 4p": 85, "O 2p": 6, "La 5d": 4, "La 4f": 2, "Cd 4d": 2, "the rest": 2}, "shares_within_0.3_eV_of_the_conduction_band_bottom_percent": {"Se 4p": 19, "La 4f": 7, "La 5d": 6, "O 2p": 1, "the rest": 66}, "shares_of_the_highest_filled_state_percent": {"Se 4p": 84, "O 2p": 10, "La 5d": 2, "Cd 4d": 2, "La 4f": 1, "the rest": 2}, "shares_of_the_lowest_empty_state_percent": {"Se 4p": 16, "La 4f": 5, "La 5d": 3, "the rest": 76}}, "ground_state": {"method": "r²SCAN", "program": "our DFT code", "energy_above_hull_meV_per_atom": 0, "magnetic_order": "none"}, "notes_on_the_results": {"notes": ["The rest of the states lies in shells that aren't named, such as most elements' outer s, or in no orbital, as between the atoms. At the conduction-band bottom it is so large that the named shells are a poor description. Most metals' empty p shells aren't projected on, so their neighbours' counts and shares take in part of that weight."]}, "run_times": {"this_property": ["Our DFT code, r²SCAN single point with density of states (14 atoms, 108 k-points, 588-point k-mesh for the density of states): 27 s on 16 vCPUs (Intel Xeon)."]}}